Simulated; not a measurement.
{"formula": "FePd8Cu2", "space_group": "C2/m", "property": "relaxed structure and formation energy", "method": {"name": "r²SCAN", "program": "dft", "known_error": "On magnetic metals in our tests, it missed measured formation enthalpies by 0.08 eV per atom and volumes by 2% on average. Its competing phases and elements may have used any of our builds. Put on one zero, their energies agreed within 0.13 meV per atom in nine of ten, but about one magnetic run in fifty ended in another state."}, "notes": ["A learned potential took the relaxation's first steps, and DFT finished it. No distortion of lower symmetry was looked for, except any that an order of spins or orbitals brings, so the crystal may be unstable against one.", "The hull is built from a list of measured and predicted phases of these elements, in the same method. Most of those were relaxed by a learned potential and then loosely by DFT, which in a few left the potential's cell as it was.", "In our tests the cohesive energies of 22 transition metals missed by 0.4 eV per atom on average, and a compound carries its elements' errors in proportion.", "The states at the Fermi level are averaged over about 0.1 eV.", "A label such as Pd1 counts that element's sites, in the structure's order.", "The formation energy is relative to ferromagnetic bcc Fe, fcc Pd (ferromagnetic in r²SCAN, unlike the real metal; the moments lower that metal by about 10 meV per Pd atom) and fcc Cu.", "Our list of phases has no other structure of this formula, so none was compared.", "r²SCAN puts the magnetic metals Cr, Fe and Co too low in energy beside many of their compounds, so one that has been made can seem unstable, most of all where that element is among its competing phases. In our tests, the formation energies of CoSb, Co₂P, Zr₂Co, HfCo₂, FeGe, FeSi and Cr₃Si lay about 0.1 to 0.2 eV per atom above measured ones, but those of Pt's alloys with Cr or Fe (CrPt₃, FePt, FePt₃ and Fe₃Pt) lay about as far below.", "r²SCAN can give a metal moments that are too large, or that the real one lacks, and can choose the wrong order."], "values": {"formation_energy_eV_per_atom": -0.104, "energy_above_hull_meV_per_atom": 20, "cohesive_energy_eV_per_atom": 4.22, "band_gap_eV": 0.0, "states_at_fermi_level_per_eV_per_atom": 0.66, "unenhanced_sommerfeld_coefficient_mJ_per_K2_per_mol_of_atoms": 1.57, "density_g_per_cm3": 11.01, "volume_Å3_per_atom": 14.18, "magnetic_order": "ferromagnetic", "kind_of_order_is_decided_in_this_method": true, "net_moment_μB_per_formula_unit": 5.62, "dimensions_of_bonding": 3, "is_polar": false, "nearest_neighbours_Å": {"Pd–Cu": 2.64, "Fe–Pd": 2.66, "Pd–Pd": 2.69}, "neighbours": {"Fe": "12 Pd at 2.66 to 2.75 Å [cuboctahedron]", "Pd1": "3 Cu (1 at 2.65 and 2 at 2.68 Å), 1 Fe at 2.69 Å and 8 Pd at 2.69 to 2.83 Å [cuboctahedron]", "Pd2": "1 Fe at 2.66 Å, 3 Cu (1 at 2.67 and 2 at 2.77 Å) and 8 Pd (2 at 2.70, 3 at 2.72 and 3 at 2.73 Å) [cuboctahedron]", "Pd3": "3 Cu (1 at 2.64 and 2 at 2.69 Å), 7 Pd at 2.69 to 2.73 Å and 2 Fe at 2.75 Å [cuboctahedron]", "Pd4": "9 Pd at 2.70 to 2.79 Å, 1 Cu at 2.70 Å and 2 Fe at 2.72 Å [cuboctahedron]", "Cu": "10 Pd at 2.64 to 2.77 Å and 2 Cu at 2.75 Å [cuboctahedron]"}, "shortest_distances_of_other_pairs_Å": {"Fe–Cu": 3.78, "Fe–Fe": 3.9}, "lowest_mixture_of_other_formulas": [{"formula": "FePd8", "space_group": "I4/mmm", "share_of_atoms": 0.409, "formation_energy_eV_per_atom": -0.104, "structure_is_from": "OQMD"}, {"formula": "FePd6Cu2", "space_group": "Fmmm", "share_of_atoms": 0.409, "formation_energy_eV_per_atom": -0.145, "structure_is_by_analogy": true}, {"formula": "PdCu", "space_group": "Pm-3m", "share_of_atoms": 0.182, "formation_energy_eV_per_atom": -0.124, "structure_is_from": "the Materials Project"}], "energy_above_that_mixture_meV_per_atom": 20}, "structure": {"cell": {"a": 13.71, "b": 3.898, "c": 6.08, "beta": 106.31}, "sites": [["Fe", "2a", 0, 0, 0], ["Pd", "4i", 0.0952, 0, 0.4522], ["Pd", "4i", 0.1802, 0, 0.9148], ["Pd", "4i", 0.3607, 0, 0.8106], ["Pd", "4i", 0.4544, 0, 0.2682], ["Cu", "4i", 0.2736, 0, 0.364]], "relaxed_in": "r²SCAN", "before_relaxation": {"source": "a calculated one from the Alexandria database", "space_group": "C2/m", "cell": {"a": 13.87, "b": 3.929, "c": 6.166, "beta": 106.38}, "sites": [["Fe", "2a", 0, 0, 0], ["Pd", "4i", 0.0948, 0, 0.4527], ["Pd", "4i", 0.1806, 0, 0.9137], ["Pd", "4i", 0.3616, 0, 0.8122], ["Pd", "4i", 0.4544, 0, 0.2681], ["Cu", "4i", 0.2732, 0, 0.3641]]}}, "run_times": {"relaxation_and_ground_state": ["The learned potential PET-OMat, first guess at the structure, which DFT may not use (11 atoms): 7 s on 4 vCPUs (Intel Xeon).", "r²SCAN single point, 2 runs (11 atoms): 28 s (225 k-points, light settings) and 33 s (72 k-points, spin-polarised) on 4 vCPUs (Intel Xeon).", "r²SCAN single point, 15 runs (spin-polarised): from 14 s (11 atoms, 225 k-points, light settings) to 3.4 min (44 atoms, 160 k-points) on 16 vCPUs, summing to 12 min.", "r²SCAN relaxation, 5 runs (spin-polarised): from 15 s (11 atoms, 240 k-points, 5 steps) to 4.5 min (44 atoms, 160 k-points, 4 steps) on 16 vCPUs, summing to 8.8 min.", "r²SCAN single point with band energies (11 atoms, 640 k-points, bands at 404 k-points, spin-polarised): 87 s on 16 vCPUs (Intel Xeon).", "Together these used 6.1 vCPU-hours."]}}